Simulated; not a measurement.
{"formula": "Ba4BiInO8", "space_group": "Cmmm", "property": "vacancy", "of": {"defect": "Bi vacancy", "charge": 0}, "method": {"name": "r²SCAN supercell, relaxed in a fixed cell", "program": "dft", "known_error": "In 25 pure metals the vacancy's energy was 0.3 eV from the measured one on average and up to 1.1 eV off, and five vacancies other than O's in compounds with a gap were 0.2 to 1.1 eV too low; no alloy or metallic compound was checked, and of magnetic compounds only two oxides, whose O vacancies were 0.3 and 0.9 eV too high."}, "notes": ["It is in a supercell of 84 atoms that repeats every 12.1 Å.", "In the compound the chemical potential of Bi is at most its element's, and wherever it is lower, the vacancy costs less by as much.", "Only the neutral defect was calculated, though in a crystal with a gap a charged one may cost less.", "The values leave out spin–orbit coupling.", "The remaining notes are on the crystal's structure and ground state.", "The gap of an oxide of Zn, Cd, In or tetravalent Sn in r²SCAN is often half the real one."], "caution": "Some of these results are doubtful; see the notes after them.", "structure": {"cell": {"a": 6.022, "b": 13.324, "c": 6.026}, "sites": [["Ba", "4i", 0, 0.3556, 0], ["Ba", "4j", 0, 0.1472, 0.5], ["Bi", "2a", 0, 0, 0], ["In", "2c", 0.5, 0, 0.5], ["O", "4i", 0, 0.1596, 0], ["O", "4j", 0, 0.3395, 0.5], ["O", "8o", 0.2465, 0, 0.2436]], "relaxed_in": "r²SCAN", "starting_structure": "a calculated one, made by putting other elements into a structure from the Materials Project or the Crystallography Open Database and relaxing it with the learned potential PET-OMat"}, "values": {"formation_energy_with_its_atom_put_in_its_element_eV": 8.12, "the_same_with_no_atom_moved_eV": 10.37, "element_as": "rhombohedral Bi (space group R-3m)", "change_of_net_moment_muB": 1.0}, "ground_state": {"method": "r²SCAN", "program": "dft", "energy_above_hull_meV_per_atom": 0, "magnetic_order": "none"}, "notes_on_the_results": {"notes": ["Relaxing moves the nearest atoms: 6 O by between 1.01 Å inwards and 0.23 Å outwards. That counts only the distance from the site, and the whole move is up to 1.80 Å. The distances that shorten by 0.4 Å or more, to under 3.6 Å, are 2 O–O from 2.97 to 1.46 Å, 1 Ba–O from 5.11 to 3.30 Å, 1 O–O from 2.98 to 2.41 Å and 1 O–O from 4.18 to 2.92 Å.", "The crystal's gap in r²SCAN is 1.92 eV, and the vacancy leaves 2.0 electrons in it, about 0.4 eV above the valence band, and 1.0 empty states in it, about 0.7 eV above the valence band. Further filled levels lie up to about 0.3 eV above the valence band.", "Many real oxides, nitrides and halides trap a hole on one or two anions beside a cation's vacancy, and a functional without exact exchange tends to spread it. So such a vacancy's empty levels may lie much deeper in the gap, and nothing here shows that it is a shallow acceptor.", "A learned potential (PET-OMat) gave DFT its first guess. It also pushed the atoms around this vacancy to look for other minima, and the lowest that it reached in that way led DFT to the form that counts. Such a search can miss a still lower one. Five further starting structures for DFT had a new bond between two of the vacancy's anions, or one anion moved into the empty site. Those gave no clearly lower form. Also relaxed: the same site from a starting structure with bonded anions, 0.10 eV higher (its largest move is O's 1.77 Å, its shortest new contact is O–O at 1.46 Å and its highest filled level lies about 0.4 eV above the valence band); the same site from a starting structure with bonded anions, 0.52 eV higher (its largest move is O's 0.82 Å, its shortest new contact is O–O at 1.34 Å and its highest filled level lies about 0.3 eV above the valence band); the same site from a starting structure with an anion in the empty site, 0.53 eV higher (its largest move is O's 2.19 Å, its shortest new contact is O–O at 1.42 Å and its highest filled level lies about 0.4 eV above the valence band); the same site from a starting structure with bonded anions, 0.65 eV higher; the same site from the undistorted crystal, 1.23 eV higher."]}, "run_times": {"this_property": ["The learned potential PET-OMat, relaxations of a supercell with a vacancy (83 atoms, 1 defect position): 42 s on 16 vCPUs (AMD EPYC).", "r²SCAN relaxation in a fixed cell, 15 runs (9 k-points): from 39 s (84 atoms, 6 steps) to 5.2 min (83 atoms, spin-polarised, 12 steps) on 16 vCPUs (AMD EPYC), summing to 38 min.", "r²SCAN single point, 20 runs: from 21 s to 2.2 min (both of those: 83 atoms, 9 k-points, spin-polarised) on 16 vCPUs, summing to 25 min.", "r²SCAN single point, 2 runs (14 atoms): 9 s (54 k-points) and 12 s (96 k-points) on 4 vCPUs (AMD EPYC).", "Together these used 17 vCPU-hours.", "Its runs, timed or not, include those on the perfect crystal, but not any shared ones behind its element's energy."]}}